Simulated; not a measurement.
{"formula": "KPaNb2O8", "space_group": "P-3m1", "property": "relaxed structure and formation energy", "method": {"name": "r²SCAN", "program": "dft", "known_error": "On compounds of Pa to Cm in our tests, with or without rVV10, it missed over 50 measured formation enthalpies by 0.07 to 0.08 eV per atom and 147 volumes by 2.2% on average. Its competing phases and elements may have used any of our builds. Put on one zero, their energies agreed within 0.13 meV per atom in nine of ten, but about one magnetic run in fifty ended in another state."}, "notes": ["A learned potential took the relaxation's first steps, and DFT finished it. No distortion of lower symmetry was looked for, except any that an order of spins or orbitals brings, so the crystal may be unstable against one.", "The values with spin–orbit coupling rest on a further run, with no atom moved. All the others leave it out. With Pa to Cm we haven't tested the coupling's effect on the formation energy against measurement, and it can differ much between functionals and between programs.", "The hull is built from a list of measured and predicted phases of these elements, in the same method. Most of those were relaxed by a learned potential and then loosely by DFT, which in a few left the potential's cell as it was.", "In our tests the cohesive energies of 22 transition metals missed by 0.4 eV per atom on average, and a compound carries its elements' errors in proportion.", "In our tests the cohesive energies of Th to Cm missed by up to 1 eV per atom.", "A label such as O1 counts that element's sites, in the structure's order.", "The formation energy is relative to bcc K, tetragonal Pa, bcc Nb and O₂ molecules.", "Our list of phases has no other structure of this formula, so none was compared.", "Few compounds of Pa have been made, so a missing competing phase is likelier than usual.", "Protactinium has no stable isotope, so this crystal is radioactive.", "Where empty 5f levels set the gap, that in r²SCAN can be far narrower than a hybrid functional's, and we haven't tested it against measurement.", "With spin–orbit coupling a gap in r²SCAN is usually too narrow, so it needn't be nearer the real one than the gap without."], "structure": {"cell": {"a": 6.047, "c": 7.315}, "sites": [["K", "1a", 0, 0, 0], ["Pa", "1b", 0, 0, 0.5], ["Nb", "2d", "1/3", "2/3", 0.2327], ["O", "2d", "1/3", "2/3", -0.006], ["O", "6i", 0.163, 0.837, 0.3179]], "relaxed_in": "r²SCAN", "before_relaxation": {"source": "a calculated one from the Alexandria database", "space_group": "P-3m1", "cell": {"a": 6.133, "c": 7.523}, "sites": [["K", "1a", 0, 0, 0], ["Pa", "1b", 0, 0, 0.5], ["Nb", "2d", "1/3", "2/3", 0.2424], ["O", "2d", "1/3", "2/3", 0.0061], ["O", "6i", 0.1624, 0.8376, 0.3238]]}}, "values": {"formation_energy_eV_per_atom": -3.01, "energy_above_hull_meV_per_atom": 122, "cohesive_energy_eV_per_atom": 6.58, "band_gap_eV": 3.77, "gap_is_direct": false, "least_direct_gap_eV": 3.81, "density_g_per_cm3": 4.19, "volume_Å3_per_atom": 19.3, "magnetic_order": "none", "formation_energy_with_spin_orbit_eV_per_atom": -3.02, "band_gap_with_spin_orbit_eV": 3.64, "least_direct_gap_with_spin_orbit_eV": 3.68, "dimensions_of_bonding": 3, "is_polar": false, "nearest_neighbours_Å": {"Nb–O": 1.75, "Pa–O": 2.17, "K–O": 2.89}, "neighbours": {"K": "12 O (6 at 2.89 and 6 at 3.49 Å)", "Pa": "6 O at 2.17 Å [PaO₆ octahedron, angles 86 to 94°]", "Nb": "4 O (1 at 1.75 and 3 at 1.89 Å) [NbO₄ tetrahedron]", "O1": "1 Nb at 1.75 Å and 3 K at 3.49 Å", "O2": "1 Nb at 1.89 Å, 1 Pa at 2.17 Å and 1 K at 2.89 Å"}, "shortest_distances_of_other_pairs_Å": {"K–Pa": 3.66, "K–Nb": 3.88}, "lowest_mixture_of_other_formulas": [{"formula": "PaNbO5", "space_group": "Pcca", "share_of_atoms": 0.583, "formation_energy_eV_per_atom": -3.385, "structure_is_by_analogy": true}, {"formula": "KNbO3", "space_group": "R3m", "share_of_atoms": 0.417, "formation_energy_eV_per_atom": -2.777, "structure_is_from": "the Materials Project"}], "energy_above_that_mixture_meV_per_atom": 122}, "notes_on_the_results": {"notes": ["Through its 6 O, Pa shares corners with 6 Nb. Through its 4 O, Nb shares corners with 3 Pa. That count leaves out K.", "No moments survive from a start with parallel spins.", "The band gap is indirect, from M to A. The least direct gap lies at M."]}, "run_times": {"relaxation_and_ground_state": ["The learned potential PET-MAD, first guess at the structure, which DFT may not use (12 atoms): 11 s on 4 vCPUs (Intel Xeon).", "r²SCAN single point, 3 runs (12 atoms): from 5 s (36 k-points) to 9 s (180 k-points) on 4 vCPUs (Intel Xeon), summing to 23 s.", "r²SCAN relaxation (12 atoms, 4×4×4 k-mesh, 6 steps): 12 s on 4 vCPUs (Intel Xeon).", "r²SCAN single point with band energies, 2 runs (12 atoms, 4×4×4 k-mesh): 10 s (bands at 39 k-points) and 11 s (bands at 17 k-points) on 4 vCPUs (Intel Xeon).", "r²SCAN+SOC single point with band energies, 2 runs (12 atoms, 36 k-points): 7 s (bands at 9 k-points) and 8 s (with a search for the band edges over many further k-points) on 16 vCPUs (Intel Xeon).", "Together these used 8.5 vCPU-minutes."]}}